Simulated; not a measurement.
{"formula": "Ag2MgSiS4", "space_group": "I-4", "property": "large polarons", "method": {"name": "r²SCAN, by Fröhlich's model and Feynman's solution of it, from the band masses, the Born charges and the vibrations at Γ", "program": "dft", "known_error": "In our tests on six simple semiconductors and halides, the electrons' coupling lay within 20% of the value that follows from measurements in five (listed by Devreese, arXiv:cond-mat/0004497) and was half of it in CuCl (whose measured phonon we took from memory), and holes, edges of d or f bands and compounds of Pb, Bi or Po weren't tested."}, "notes": ["Masses are in electron masses, at the polar phonons' energy from each band edge, and α is the Fröhlich coupling. The model leaves out short-range forces, which can trap a carrier whatever its α.", "Here k is in the reciprocal vectors of the cell that is given.", "The remaining notes are on the crystal's structure and ground state.", "r²SCAN puts Cu's and Ag's filled d levels too high, so such a compound's gap is typically 0.6 to 1.1 eV too narrow, and can close."], "structure": {"cell": {"a": 5.713, "c": 10.619}, "sites": [["Ag", "2a", 0, 0, 0], ["Ag", "2c", 0, 0.5, 0.25], ["Mg", "2b", 0, 0, 0.5], ["Si", "2d", 0, 0.5, 0.75], ["S", "8g", 0.2089, 0.276, 0.6348]], "relaxed_in": "r²SCAN", "starting_structure": "a calculated one from the Alexandria database"}, "values": {"electron_frohlich_coupling": 0.588, "electron_polaron_binding_meV": 24, "electron_polaron_mass_m_e": 0.28, "hole_frohlich_coupling": 1.28, "hole_polaron_binding_meV": 52, "hole_polaron_mass_m_e": 1.5, "mean_longitudinal_polar_phonon_meV": 40}, "ground_state": {"method": "r²SCAN", "program": "dft", "energy_above_hull_meV_per_atom": 6, "magnetic_order": "none"}, "notes_on_the_results": {"notes": ["ε∞ is 5.25 and ε₀ is 7.66, and 1/ε∞ − 1/ε₀, as a mean over directions, is 0.0602. The longitudinal polar modes that screen most lie between 14 and 66 meV. One mean stands for them only roughly.", "Electrons, at Γ: the conductivity mass is 0.25, and α uses ⟨√m⟩² = 0.25. Summed over the polar modes, α is 0.59, and with a mean phonon of 40 meV the length √(ħ/2mω) is 19.4 Å. The polaron is bound by 23.5 meV, and its mass is 0.28.", "Holes, at a point near k = (0.54, 0.04, 0): the conductivity mass is 1.2, and α uses ⟨√m⟩² = 1.2. Summed over the polar modes, α is 1.28, and with a mean phonon of 40 meV the length √(ħ/2mω) is 8.9 Å. The polaron is bound by 52.1 meV, and its mass is 1.5."]}, "run_times": {"this_property": ["r²SCAN DFPT Γ-point phonons, permittivity and Born charges with their ground state (8 atoms, 5×5×5 k-mesh, 6×6×6 k-mesh for the field's response in a reduced basis): 6.1 min on 16 vCPUs (AMD EPYC).", "r²SCAN single point with band energies (8 atoms, 4×4×4 k-mesh, bands at 49 k-points): 19 s on 4 vCPUs (Intel Xeon).", "r²SCAN single point with band energies (8 atoms, 4×4×4 k-mesh, bands at 197 k-points): 8 s on 16 vCPUs (AMD EPYC).", "Together these used 1.7 vCPU-hours."]}}